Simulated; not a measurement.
{"formula": "NaIrTl2H6", "space_group": "P-3m1", "property": "electric field gradients and quadrupole couplings", "method": {"name": "r²SCAN", "program": "dft", "known_error": "These runs use's own PAW data, which differ from the ground state's."}, "notes": ["The gradients are for atoms at rest. Vzz is the tensor's principal value of largest size. A coupling is the size of eQVzz/h, for the isotope's tabulated quadrupole moment Q (Stone, IAEA, INDC(NDS)-0833, 2021).", "Spin–orbit coupling is left out, which can move the gradients at and beside Ir and Tl. In our tests it moved some heavy elements' by next to nothing, and Bi's in Bi₂Se₃ by over half.", "We haven't compared a gradient at Tl with measurement, so the known error doesn't cover it.", "Our tests had no ²H.", "The remaining notes are on the crystal's structure and ground state.", "The gap in r²SCAN is typically 20 to 30% too narrow, by our tests."], "structure": {"cell": {"a": 5.419, "c": 5.755}, "sites": [["Na", "1a", 0, 0, 0], ["Ir", "1b", 0, 0, 0.5], ["Tl", "2d", "1/3", "2/3", 0.2756], ["H", "6i", 0.1478, 0.8522, 0.6627]], "relaxed_in": "r²SCAN", "starting_structure": "a calculated one from the Alexandria database"}, "values": {"sites": {"Na": {"Vzz_1e21_V_per_m2": -3.4, "asymmetry": 0.0, "isotope": "23Na", "quadrupole_coupling_size_MHz": 8.55, "highest_NQR_line_MHz": 4.27}, "Ir": {"Vzz_1e21_V_per_m2": -6.45, "asymmetry": 0.0, "Vzz_axis": "along c", "isotope": "191Ir", "quadrupole_coupling_size_MHz": 127, "highest_NQR_line_MHz": 63.6}, "Tl": {"Vzz_1e21_V_per_m2": 8.08, "asymmetry": 0.0}, "H": {"Vzz_1e21_V_per_m2": 1.14, "asymmetry": 0.03, "isotope": "2H", "quadrupole_coupling_size_MHz": 0.079, "highest_NQR_line_MHz": 0.06}}}, "ground_state": {"method": "r²SCAN", "program": "dft", "energy_above_hull_meV_per_atom": 52, "magnetic_order": "none"}, "notes_on_the_results": {"notes": ["By Löwdin's projections in the DFT code, Ir's d orbitals hold 8.01 electrons, and dxy + dx²−y² − (dxz + dyz)/2 − dz² is −0.10, with z along the axis of Vzz. These counts move charge from anions to cations, so they compare only between sites with like neighbours, and to about 0.03 electron. A positive imbalance makes Vzz more positive, but uneven p orbitals, which aren't counted, often outweigh it.", "The gradient at Ir is less sure than the known error says."]}, "run_times": {"this_property": ["r²SCAN single point with electric field gradients (10 atoms, 336 k-points): 18 s on 4 vCPUs (Intel Xeon).", "r²SCAN single point (10 atoms, 336 k-points): 12 s on 4 vCPUs (Intel Xeon).", "Together these used 2.0 vCPU-minutes."]}}